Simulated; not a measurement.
{"formula": "Nb2Fe5AlB2", "space_group": "P4/mbm", "property": "relaxed structure and formation energy", "method": {"name": "r²SCAN", "program": "dft", "known_error": "On magnetic metals in our tests, it missed measured formation enthalpies by 0.08 eV per atom and volumes by 2% on average. Its competing phases and elements may have used any of our builds. Put on one zero, their energies agreed within 0.13 meV per atom in nine of ten, but about one magnetic run in fifty ended in another state."}, "notes": ["A learned potential took the relaxation's first steps, and DFT finished it. No distortion of lower symmetry was looked for, except any that an order of spins or orbitals brings, so the crystal may be unstable against one.", "The hull is built from a list of measured and predicted phases of these elements, in the same method. Most of those were relaxed by a learned potential and then loosely by DFT, which in a few left the potential's cell as it was.", "In our tests the cohesive energies of 22 transition metals missed by 0.4 eV per atom on average, and a compound carries its elements' errors in proportion.", "A label such as Fe1 counts that element's sites, in the structure's order.", "Our list of phases has no other structure of this formula, so none was compared.", "r²SCAN puts the magnetic metals Cr, Fe and Co too low in energy beside many of their compounds, so one that has been made can seem unstable, most of all where that element is among its competing phases. In our tests, the formation energies of CoSb, Co₂P, Zr₂Co, HfCo₂, FeGe, FeSi and Cr₃Si lay about 0.1 to 0.2 eV per atom above measured ones, but those of Pt's alloys with Cr or Fe (CrPt₃, FePt, FePt₃ and Fe₃Pt) lay about as far below."], "caution": "Some of these results are doubtful; see the notes after them.", "structure": {"cell": {"a": 8.634, "c": 2.907}, "sites": [["Nb", "4g", 0.177, 0.677, 0], ["Fe", "2c", 0, 0.5, 0.5], ["Fe", "8j", 0.0684, 0.22, 0.5], ["Al", "2a", 0, 0, 0], ["B", "4g", 0.3785, 0.8785, 0]], "relaxed_in": "r²SCAN", "before_relaxation": {"source": "a calculated one from the Alexandria database", "space_group": "P4/mbm", "cell": {"a": 8.709, "c": 2.91}, "sites": [["Nb", "4g", 0.1772, 0.6772, 0], ["Fe", "2c", 0, 0.5, 0.5], ["Fe", "8j", 0.0678, 0.2197, 0.5], ["Al", "2a", 0, 0, 0], ["B", "4g", 0.3785, 0.8785, 0]]}}, "values": {"formation_energy_eV_per_atom": -0.242, "energy_above_hull_meV_per_atom": 181, "cohesive_energy_eV_per_atom": 5.46, "band_gap_eV": 0.0, "states_at_fermi_level_per_eV_per_atom": 0.29, "unenhanced_sommerfeld_coefficient_mJ_per_K2_per_mol_of_atoms": 0.69, "density_g_per_cm3": 7.87, "volume_Å3_per_atom": 10.83, "magnetic_order": "ferromagnetic", "kind_of_order_is_decided_in_this_method": true, "net_moment_μB_per_formula_unit": 0.92, "dimensions_of_bonding": 3, "is_polar": false, "nearest_neighbours_Å": {"Fe–B": 2.05, "Fe–Al": 2.46, "Nb–B": 2.46}, "neighbours": {"Nb": "3 B (1 at 2.46 and 2 at 2.62 Å), 10 Fe (2 at 2.60, 4 at 2.66 and 4 at 2.72 Å) and 2 Nb at 2.91 Å", "Fe1": "4 B at 2.08 Å, 6 Fe (4 at 2.49 and 2 at 2.91 Å) and 4 Nb at 2.60 Å", "Fe2": "2 B at 2.05 Å (90° apart), 2 Al at 2.46 Å, 6 Fe at 2.49 to 2.91 Å and 4 Nb (2 at 2.66 and 2 at 2.72 Å)", "Al": "8 Fe at 2.46 Å [cube]", "B": "6 Fe (4 at 2.05 and 2 at 2.08 Å) and 3 Nb (1 at 2.46 and 2 at 2.62 Å)"}, "shortest_distances_of_other_pairs_Å": {"Al–Al": 2.91, "Nb–Al": 3.18}, "lowest_mixture_of_other_formulas": [{"formula": "Fe5Al", "space_group": "C2/m", "share_of_atoms": 0.6, "formation_energy_eV_per_atom": -0.138, "structure_is_by_analogy": true}, {"formula": "NbB", "space_group": "Cmcm", "share_of_atoms": 0.4, "formation_energy_eV_per_atom": -0.851, "structure_is_from": "the Materials Project"}], "energy_above_that_mixture_meV_per_atom": 181}, "notes_on_the_results": {"notes": ["The states at the Fermi level are averaged over about 0.1 eV. Its bands overlap so little that this average may be what gives it most of them, so they and the Sommerfeld coefficient are only rough.", "The formation energy is relative to bcc Nb, ferromagnetic bcc Fe, fcc Al and α-rhombohedral B.", "DFT often gives a metal weak moments that the real one lacks, so this one's may not be real.", "In its magnetic order, a distortion shifts atoms by up to 0.03 Å, which is averaged out in the structure that is given.", "It has no gap, as the valence and conduction bands overlap, by at least 0.20 eV."]}, "run_times": {"relaxation_and_ground_state": ["The learned potential PET-OMat, first guess at the structure, which DFT may not use (20 atoms): 8 s on 4 vCPUs (AMD EPYC).", "r²SCAN single point, 8 runs (20 atoms): from 12 s (144 k-points, light settings) to 28 s (384 k-points) on 4 vCPUs (AMD EPYC), summing to 3.2 min.", "r²SCAN single point, 84 runs (spin-polarised): from 12 s (20 atoms, 126 k-points, light settings) to 60 s (40 atoms, 192 k-points) on 16 vCPUs, summing to 50 min.", "r²SCAN relaxation, 9 runs (spin-polarised): from 18 s (20 atoms, 162 k-points, 5 steps) to 5.2 min (40 atoms, 90 k-points, 15 steps) on 16 vCPUs (AMD EPYC), summing to 14 min.", "r²SCAN single point with band energies, 3 runs (40 atoms, 192 k-points, spin-polarised): from 74 s (bands at 18 k-points) to 1.7 min (bands at 77 k-points) on 16 vCPUs (AMD EPYC), summing to 4.2 min.", "Together these used 19 vCPU-hours."]}}